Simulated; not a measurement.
{"material": "amorphous SiO₂/largely crystalline HfO₂ with an oxide layer of 75% Zr and 25% Lu", "family": "dipole layers between amorphous silica and largely crystalline hafnia", "design": {"dopant": "Zr", "codopant": "Lu", "share": 25}, "added_cations_1e14_per_cm2": {"Lu": 1.81, "Zr": 5.44}, "method": "Learned potentials made this structure. NEP89 quenched the two films, and PET-MAD relaxed them, and then, with every mass set to 25 u, melted the middle of the stack at 5000 K, held it at 3200 K for 4.5 ps, cooled it to 1400 K in 9 ps and then to 100 K, and relaxed it. r²SCAN at 500 eV (PAW, Γ point, dipole correction) then relaxed it for up to 12 steps, towards 0.12 eV/Å. Atoms tagged 0 stayed where the potentials put them, and those tagged 2 moved as one body. The undoped stacks' and crystalline oxides' values were calculated beforehand in the DFT code, with the same PAW files. A threshold shift is the vacuum step of a blank, which is the same stack with a layer of HfO₂, less this stack's.", "check_against_measurements": "This method missed its check: for six elements, differences between mean shifts were 0.32 V off, where 0.25 was allowed and predicting no change gives 0.44. That supports a large change's direction, and not its size. The other quantities are unchecked. No measured shift was compared for Lu. No measured shift was compared for Zr.", "limits": "There is no silicon channel, gate metal or fixed charge, and the layer was put at the interface by hand. The potentials have no explicit long-range electrostatics. PET-MAD's energies favour large dipoles more than r²SCAN's do, so it probably exaggerates differences between layers. The slab's free faces can set its gap. The melt's height is fixed by an assumed volume for each oxide, which the added thickness mostly repeats.", "note": "This is one small glass. Its step scatters from glass to glass by 0.6 to 1.2 V, depending on the layer, so only the mean of many is a prediction. A state's shares are as the DFT code divides it among the atoms, and another division would give other shares.", "zero_of_the_shifts": "The blank only adds HfO₂ to HfO₂, which should shift nothing, yet its vacuum step lies 0.26 ± 0.05 V from that of the stack with no layer, for an unknown cause. So the zero of these shifts is unsure by about that much, and those from the blank were mostly more negative than the measured ones. This layer's mean shift is negative from the blank and positive from the stack with no layer, so the calculation doesn't show which way it moves a threshold.", "threshold_shift_of_all_cells_V": {"mean": -0.093, "standard_error": 0.061, "cells": 127, "mean_from_the_stack_with_no_layer": 0.165}, "r2SCAN": {"vacuum_step_hafnia_less_silica_eV": -1.217, "slab_gap_eV": 4.132, "highest_filled_state_shares": {"Si": 0.02, "O": 0.94, "Hf": 0.0, "Zr": 0.01, "Lu": 0.02}, "lowest_empty_state_shares": {"Si": 0.0, "O": 0.39, "Hf": 0.59, "Zr": 0.02, "Lu": 0.0}, "threshold_shift_V": -0.156, "largest_force_left_eV_per_angstrom": 0.046, "dopants": {"Lu": {"effective_coordination_number": 5.63, "oxygen_bond_angstrom": 2.221, "share_of_its_oxygens_on_Si": 0.5, "share_of_its_oxygens_on_Hf": 0.3}, "Zr": {"effective_coordination_number": 5.22, "oxygen_bond_angstrom": 2.078, "share_of_its_oxygens_on_Si": 0.3, "share_of_its_oxygens_on_Hf": 0.59}}, "Si_O_Si_bridges": 43, "oxygens_on_one_Si": 10, "O_O_bonds": 0}, "structure_from_the_learned_potentials": {"cell_angstrom": [10.5, 10.5, 29.0], "elements": "Si Si Si O Si O Si O O O O Si Si Si Si O O Si O Si Si O O Si O Si O O Si O O Si O Si O Si Si O Si Si Si O O O O O O O O Si O O O O Si O O O O O O O O O O O O O O O O O O Hf Hf O O O O O O O O O Hf O O O O O O O O Hf O O O Hf O Hf O O Hf O Hf Hf Hf O O O Hf O O Hf Hf O O Hf O O Hf Hf O O O Hf Hf O O Hf Hf O Hf O O O O Hf Hf O O Hf O O Zr O Zr Zr O Lu O O O O Zr O O Zr O O Zr O Lu O O O O", "tags": "10111100011101110101110110100110100001000111000001010100100100000101011121111211211122212221211122121122112222222211222211212111121121211212122111111111111111111111111", "positions_angstrom": [[3.037, 7.145, 11.304], [4.583, 10.281, 6.091], [5.753, 5.96, 11.028], [0.36, 10.371, 11.647], [7.334, 9.139, 13.093], [8.221, 3.871, 10.061], [7.96, 3.932, 8.476], [3.571, 0.845, 5.333], [2.392, 4.998, 7.595], [1.23, 3.701, 13.551], [5.955, 6.796, 9.661], [8.538, 5.093, 11.089], [2.43, 1.911, 5.85], [2.205, 1.709, 11.138], [4.758, 2.943, 10.469], [2.74, 0.949, 9.79], [4.439, 0.126, 7.694], [0.033, 3.237, 12.553], [9.932, 1.533, 7.349], [8.348, 2.35, 14.444], [9.514, 9.938, 10.815], [4.601, 6.83, 11.79], [4.771, 2.489, 8.871], [1.701, 9.657, 12.267], [5.076, 4.506, 10.707], [3.667, 1.329, 8.495], [3.024, 6.519, 9.788], [2.744, 3.464, 5.421], [8.448, 7.494, 6.647], [6.953, 7.611, 13.522], [2.613, 0.612, 12.333], [3.612, 7.319, 6.378], [2.222, 6.357, 12.479], [7.721, 10.218, 5.909], [0.664, 5.128, 5.729], [2.115, 6.365, 8.426], [6.062, 6.389, 8.116], [9.468, 2.241, 13.26], [2.249, 4.91, 5.97], [8.604, 1.15, 8.203], [9.87, 1.815, 5.745], [0.767, 2.44, 11.306], [10.181, 8.649, 10.102], [8.913, 6.391, 10.22], [9.361, 3.34, 5.408], [0.924, 1.578, 5.28], [7.606, 2.42, 8.018], [9.434, 7.773, 7.925], [8.337, 8.736, 5.607], [9.912, 7.276, 9.351], [4.711, 6.505, 7.256], [3.207, 3.022, 11.155], [7.852, 10.403, 7.522], [8.337, 9.425, 11.805], [9.651, 4.77, 6.151], [9.295, 4.494, 7.724], [0.663, 6.326, 9.076], [6.132, 10.405, 5.564], [3.072, 6.178, 5.322], [5.474, 1.888, 11.399], [4.128, 8.732, 5.791], [7.008, 7.414, 7.341], [8.808, 6.131, 5.817], [6.715, 4.896, 8.106], [2.352, 7.602, 7.387], [4.219, 2.816, 14.002], [8.712, 0.802, 5.166], [2.59, 8.703, 11.259], [2.51, 1.845, 7.477], [9.036, 0.587, 9.714], [5.921, 9.861, 12.786], [9.722, 4.571, 12.048], [8.693, 1.762, 23.761], [3.175, 6.998, 19.729], [3.66, 9.382, 16.154], [5.666, 8.809, 16.356], [4.968, 0.064, 18.357], [8.663, 3.512, 21.806], [7.938, 3.85, 14.772], [2.093, 8.806, 19.818], [1.008, 8.748, 23.834], [4.6, 8.75, 20.169], [8.776, 1.473, 15.752], [1.9, 5.184, 19.956], [4.817, 5.25, 22.291], [8.696, 8.754, 23.77], [8.66, 0.001, 21.814], [7.454, 1.581, 19.61], [5.937, 3.503, 21.994], [3.447, 1.754, 23.773], [8.666, 7.012, 21.805], [6.12, 1.86, 16.6], [0.693, 7.006, 22.005], [3.102, 3.567, 19.611], [1.934, 3.862, 17.765], [9.577, 5.277, 20.023], [3.449, 8.745, 23.761], [7.407, 7.003, 23.387], [1.662, 8.418, 16.17], [10.073, 5.258, 22.292], [2.494, 10.164, 17.736], [7.077, 6.772, 18.608], [7.402, 3.508, 23.387], [3.414, 6.983, 21.813], [8.683, 7.201, 19.713], [3.343, 0.002, 19.624], [10.073, 8.753, 22.304], [3.408, 0.007, 21.816], [3.408, 3.494, 21.807], [3.447, 5.241, 23.767], [10.074, 1.755, 22.299], [1.006, 1.756, 23.829], [1.004, 5.256, 23.825], [7.404, 0.005, 23.395], [5.6, 6.882, 14.746], [9.923, 7.168, 18.119], [0.685, 3.505, 22.008], [2.158, 0.001, 23.404], [6.258, 8.751, 23.818], [0.686, 0.003, 22.021], [8.672, 3.318, 19.697], [5.648, 5.38, 18.255], [6.252, 5.254, 23.816], [9.952, 8.782, 20.147], [8.694, 5.262, 23.758], [0.555, 5.37, 18.298], [5.814, 2.025, 18.537], [6.982, 3.917, 18.79], [7.638, 9.997, 17.818], [2.156, 6.997, 23.398], [0.93, 8.706, 18.132], [1.921, 6.868, 18.17], [4.816, 1.755, 22.297], [7.417, 8.856, 20.013], [6.254, 1.76, 23.82], [9.891, 1.7, 20.157], [10.263, 10.46, 18.142], [4.825, 8.749, 22.294], [8.73, 10.442, 19.594], [5.932, 0.004, 22.01], [4.53, 7.155, 18.2], [2.157, 3.501, 23.395], [5.939, 7.0, 21.996], [4.535, 5.286, 20.1], [1.614, 3.906, 15.637], [3.766, 7.761, 14.793], [1.833, 7.078, 14.682], [4.975, 1.049, 13.238], [0.59, 5.536, 16.077], [3.467, 4.528, 12.975], [4.052, 0.213, 14.892], [9.935, 3.455, 18.14], [4.515, 1.842, 20.17], [1.398, 8.789, 13.563], [7.246, 0.191, 15.97], [6.818, 1.67, 14.078], [5.333, 5.236, 13.74], [0.686, 1.789, 17.922], [2.118, 1.744, 19.406], [1.206, 1.979, 16.089], [6.004, 8.695, 18.536], [7.14, 5.566, 11.754], [5.888, 3.624, 15.155], [4.507, 3.586, 18.112], [8.01, 9.697, 14.449], [5.876, 5.548, 16.277], [2.916, 5.268, 14.929]]}, "structure_after_r2SCAN": {"cell_angstrom": [10.5, 10.5, 29.0], "elements": "Si Si Si O Si O Si O O O O Si Si Si Si O O Si O Si Si O O Si O Si O O Si O O Si O Si O Si Si O Si Si Si O O O O O O O O Si O O O O Si O O O O O O O O O O O O O O O O O O Hf Hf O O O O O O O O O Hf O O O O O O O O Hf O O O Hf O Hf O O Hf O Hf Hf Hf O O O Hf O O Hf Hf O O Hf O O Hf Hf O O O Hf Hf O O Hf Hf O Hf O O O O Hf Hf O O Hf O O Zr O Zr Zr O Lu O O O O Zr O O Zr O O Zr O Lu O O O O", "tags": "10111100011101110101110110100110100001000111000001010100100100000101011121111211211122212221211122121122112222222211222211212111121121211212122111111111111111111111111", "positions_angstrom": [[3.096, 7.268, 11.27], [4.583, 10.281, 6.091], [5.808, 6.034, 11.019], [0.505, 10.491, 11.534], [7.546, 9.302, 13.104], [8.229, 3.925, 10.061], [7.96, 3.932, 8.476], [3.571, 0.845, 5.333], [2.392, 4.998, 7.595], [1.33, 3.894, 13.483], [6.009, 6.846, 9.643], [8.568, 5.165, 11.063], [2.43, 1.911, 5.85], [2.276, 1.796, 11.125], [4.834, 3.007, 10.439], [2.758, 0.981, 9.797], [4.439, 0.126, 7.694], [0.154, 3.392, 12.477], [9.932, 1.533, 7.349], [8.519, 2.551, 14.344], [9.642, 10.012, 10.765], [4.663, 6.949, 11.728], [4.771, 2.489, 8.871], [1.822, 9.792, 12.215], [5.125, 4.584, 10.684], [3.667, 1.329, 8.495], [3.024, 6.579, 9.782], [2.744, 3.464, 5.421], [8.448, 7.494, 6.647], [7.219, 7.76, 13.497], [2.711, 0.738, 12.335], [3.612, 7.319, 6.378], [2.306, 6.537, 12.484], [7.721, 10.218, 5.909], [0.664, 5.128, 5.729], [2.115, 6.365, 8.426], [6.062, 6.389, 8.116], [9.612, 2.362, 13.156], [2.249, 4.91, 5.97], [8.604, 1.15, 8.203], [9.87, 1.815, 5.745], [0.872, 2.585, 11.241], [10.28, 8.691, 10.075], [8.897, 6.476, 10.199], [9.361, 3.34, 5.408], [0.924, 1.578, 5.28], [7.606, 2.42, 8.018], [9.434, 7.773, 7.925], [8.337, 8.736, 5.607], [9.943, 7.317, 9.347], [4.711, 6.505, 7.256], [3.317, 3.072, 11.158], [7.852, 10.403, 7.522], [8.493, 9.546, 11.788], [9.651, 4.77, 6.151], [9.295, 4.494, 7.724], [0.66, 6.32, 9.072], [6.132, 10.405, 5.564], [3.072, 6.178, 5.322], [5.637, 1.968, 11.314], [4.128, 8.732, 5.791], [7.008, 7.414, 7.341], [8.808, 6.131, 5.817], [6.715, 4.896, 8.106], [2.352, 7.602, 7.387], [4.492, 3.038, 13.868], [8.712, 0.802, 5.166], [2.712, 8.842, 11.21], [2.51, 1.845, 7.477], [9.088, 0.629, 9.691], [6.103, 9.997, 12.858], [9.812, 4.696, 11.963], [8.98, 2.192, 23.661], [3.436, 7.421, 19.638], [3.874, 9.69, 16.151], [5.932, 9.17, 16.276], [5.198, 0.45, 18.246], [8.949, 3.943, 21.707], [8.13, 4.075, 14.589], [2.366, 9.228, 19.748], [1.295, 9.178, 23.735], [4.879, 9.159, 20.078], [8.95, 1.74, 15.68], [2.171, 5.603, 19.885], [5.104, 5.681, 22.191], [8.983, 9.185, 23.671], [8.947, 0.432, 21.715], [7.722, 2.004, 19.504], [6.224, 3.934, 21.895], [3.734, 2.185, 23.673], [8.952, 7.443, 21.706], [6.327, 2.203, 16.503], [0.979, 7.437, 21.906], [3.367, 3.99, 19.516], [2.146, 4.252, 17.696], [9.846, 5.698, 19.931], [3.735, 9.176, 23.661], [7.693, 7.434, 23.288], [1.888, 8.813, 16.129], [10.36, 5.689, 22.192], [2.702, 10.602, 17.68], [7.308, 7.177, 18.567], [7.688, 3.938, 23.287], [3.7, 7.414, 21.713], [8.938, 7.624, 19.626], [3.612, 0.421, 19.537], [10.36, 9.184, 22.204], [3.694, 0.438, 21.716], [3.695, 3.925, 21.708], [3.733, 5.672, 23.667], [10.36, 2.186, 22.2], [1.293, 2.187, 23.73], [1.29, 5.687, 23.725], [7.691, 0.436, 23.295], [5.798, 7.172, 14.716], [10.161, 7.59, 18.046], [0.972, 3.936, 21.909], [2.444, 0.432, 23.305], [6.544, 9.182, 23.719], [0.973, 0.434, 21.921], [8.927, 3.743, 19.594], [5.903, 5.785, 18.169], [6.539, 5.685, 23.717], [10.219, 9.204, 20.055], [8.98, 5.693, 23.658], [0.805, 5.793, 18.243], [6.078, 2.443, 18.429], [7.231, 4.323, 18.698], [7.863, 10.386, 17.758], [2.443, 7.428, 23.298], [1.161, 9.134, 18.078], [2.154, 7.291, 18.111], [5.103, 2.186, 22.197], [7.678, 9.271, 19.951], [6.541, 2.191, 23.72], [10.164, 2.132, 20.044], [10.485, 10.866, 18.071], [5.111, 9.18, 22.195], [8.969, 10.858, 19.505], [6.219, 0.435, 21.911], [4.763, 7.568, 18.076], [2.444, 3.932, 23.296], [6.225, 7.431, 21.896], [4.806, 5.709, 20.003], [1.622, 4.235, 15.578], [3.954, 8.013, 14.842], [2.007, 7.366, 14.711], [5.161, 1.235, 13.178], [0.757, 5.984, 16.026], [3.562, 4.703, 12.94], [4.206, 0.46, 14.828], [10.165, 3.87, 18.029], [4.811, 2.26, 20.067], [1.491, 8.955, 13.517], [7.418, 0.458, 15.879], [7.006, 1.849, 14.006], [5.386, 5.553, 13.74], [0.938, 2.174, 17.933], [2.398, 2.162, 19.387], [1.361, 2.319, 16.07], [6.266, 9.093, 18.468], [7.181, 5.625, 11.761], [6.089, 3.922, 15.055], [4.758, 3.997, 18.011], [8.241, 9.895, 14.433], [6.179, 5.859, 16.201], [3.012, 5.451, 14.889]]}, "run_times": ["melt and quench of 2 cells with the learned potential PET-MAD, 64 runs (167 atoms): 2,313 to 8,141 s each on 4 vCPUs (AMD EPYC, Intel Xeon).", "r²SCAN relaxation, 128 runs (167 atoms): 123 to 738 s each on 16 vCPUs (AMD EPYC, Intel Xeon).", "HSE06 single point, 4 runs (167 atoms): 659 to 696 s each on 16 vCPUs (AMD EPYC)."]}